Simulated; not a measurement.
{"material": "amorphous Sb₃₉Ge₂₂Se₃₉", "family": "selector and phase-change alloys", "design": {"base": "Sb", "second": "Se", "second_percent": 39, "third": "Ge", "third_percent": 22, "fourth": null, "fourth_percent": 0}, "nominal_atomic_percent": {"Ge": 22.0, "Sb": 39.0, "Se": 39.0}, "method": "One cell of this glass, which learned potentials quenched from the melt and DFT then relaxed. One cell's values scatter about the glass's. The melts were cooled under a load, which was chosen to bring six trial glasses near their measured densities. So fast a quench leaves more disorder than a real glass has, and the composition may really crystallise or unmix. VASP then calculated the cells in r²SCAN+rVV10 at one k-point, without spin. A cell counts as relaxed if no force is over 0.15 eV/Å. A learned potential proposes how the ions follow a strain or a field, and directions in which it slides are pinned. That can leave one cell's modulus a fifth too high. The moduli are Voigt's averages, an upper bound. Neighbours are counted within 0.4 Å of the sum of their covalent radii but not across four-membered rings, and their means are over the atoms. The mean bond length averages each kind of bond's median. The formation energy is from the elements' crystals and molecules, whose runs had their own cutoff and k-meshes, with no correction. The electrons' responses are plain r²SCAN's. The spectrum is of independent electrons on a finer mesh, with the empty bands raised by HSE06's shift. Tauc's line is fitted where α is 100,000 to 400,000 per cm. The index is at 1550 nm, from that spectrum alone. The index leaves out the defects' absorption, below the Tauc gap or under 0.25 eV in r²SCAN. A nearly gapless cell's index can be a fifth from the others'.", "check_against_measurements": {"summary": "Against measurements on chalcogenide films and glasses, this method's mean error, and its root-mean-square error in a change, were: density 3% low and 4% (32 cases, and 1 with no value); Young's modulus 14% low and 20% (32 cases); index 7% high and 11% (18 cases); dielectric constant κ 4% high and 24% (8 cases, and 2 with no value); Tauc gap 22% low and 29% (27 cases). Over amorphous materials of all sorts, they were 1% high and 2% for 50 bond lengths, and 1% high and 13% for 53 coordination numbers. Between like materials the Tauc gap did no better than predicting no change. There were too few cases to judge dielectric constant κ. No formation energy or thermal conductivity was compared.", "properties": {"density": {"bar": "met", "least_change_taken_as_resolved": "10%"}, "Young's modulus": {"bar": "missed, with an error in a change of 20%, against a bar of 13% and 44% for predicting no change", "least_change_taken_as_resolved": "22%"}, "refractive index": {"bar": "missed, with an error in a change of 11%, against a bar of 3.5% and 22% for predicting no change", "least_change_taken_as_resolved": "13%"}, "mean bond length": {"bar": "missed, with an error in a change of 2.7% among films, against a bar of 2% and 22% for predicting no change", "least_change_taken_as_resolved": "4%"}, "mean coordination number": {"bar": "missed, with an error in a change of 13% (15% among films), against a bar of 10% and 69% for predicting no change", "least_change_taken_as_resolved": "17%"}}, "failed": {"Tauc gap, between like materials": "an error in a change of 29%, against a bar of 9% and 24% for predicting no change"}}, "atoms_in_the_cell": {"Ge": 22, "Sb": 40, "Se": 40}, "density_g_per_cm3": 5.242, "youngs_modulus_gpa": 26.344, "mean_coordination": 2.882, "mean_bond_length_angstrom": 2.626, "formation_energy_ev_per_atom": -0.062, "refractive_index": 4.134, "tauc_gap_ev": 0.719, "bulk_modulus_gpa": 19.356, "shear_modulus_gpa": 10.346, "hse06_gap_between_levels_at_gamma_ev": 0.622, "failures": ["It gave no response to a field. Its Born charges missed their sum rule by over 0.1 e an atom, as a stalled run's can, and it is left out."], "structure_from_the_learned_potential": {"cubic_cell_side_angstrom": 14.405, "positions_angstrom": {"Ge": [[6.426, 8.319, 4.271], [7.761, 9.114, 13.115], [5.834, 3.838, 12.205], [2.37, 6.756, 11.751], [2.422, 4.334, 0.621], [13.879, 0.545, 3.356], [8.038, 7.057, 9.081], [4.224, 4.133, 10.275], [13.522, 5.119, 6.772], [1.749, 12.531, 4.919], [9.271, 11.627, 0.748], [11.519, 1.119, 4.184], [13.447, 8.792, 8.274], [1.642, 12.772, 11.961], [8.99, 5.784, 12.431], [4.832, 6.484, 1.734], [9.796, 8.32, 1.295], [7.04, 11.052, 1.964], [4.021, 12.793, 11.289], [7.951, 2.556, 12.102], [4.901, 13.537, 3.993], [13.619, 6.985, 0.825]], "Sb": [[4.51, 0.926, 10.639], [5.302, 14.247, 6.574], [12.748, 10.944, 4.859], [10.261, 5.319, 4.548], [2.135, 0.993, 8.941], [2.464, 7.067, 7.198], [9.552, 2.835, 3.246], [1.472, 3.775, 9.341], [2.857, 1.307, 12.968], [5.35, 3.003, 3.711], [7.967, 1.934, 5.508], [13.774, 8.258, 4.001], [13.093, 10.258, 12.432], [0.99, 10.534, 10.732], [7.172, 3.081, 1.452], [11.377, 1.405, 6.885], [3.813, 0.945, 2.389], [3.373, 10.655, 0.017], [7.692, 14.193, 9.039], [9.242, 4.124, 6.975], [13.611, 12.781, 8.844], [14.026, 14.4, 11.297], [3.553, 2.109, 6.663], [4.376, 10.959, 9.359], [1.925, 0.863, 4.561], [7.42, 6.068, 1.427], [0.447, 10.729, 6.898], [10.966, 11.776, 8.716], [1.549, 3.753, 12.215], [6.675, 5.522, 7.314], [11.518, 9.334, 10.152], [7.282, 11.095, 9.662], [10.026, 14.188, 0.956], [7.871, 10.352, 6.917], [7.18, 0.073, 1.128], [9.232, 13.916, 6.597], [13.109, 4.04, 12.623], [8.769, 2.383, 9.589], [9.946, 13.483, 10.823], [12.835, 3.387, 1.1]], "Se": [[9.982, 7.838, 13.061], [7.645, 0.375, 12.832], [13.651, 0.08, 6.913], [2.904, 9.347, 12.098], [1.658, 8.814, 5.303], [4.236, 6.544, 10.171], [6.644, 6.026, 12.886], [0.782, 7.351, 9.158], [8.946, 11.22, 12.79], [9.356, 8.31, 7.512], [9.66, 3.724, 13.409], [8.279, 9.614, 3.621], [4.484, 8.5, 2.924], [7.199, 13.019, 3.581], [12.622, 4.107, 4.826], [0.288, 8.932, 1.555], [13.2, 3.885, 8.736], [12.388, 7.228, 6.712], [13.539, 6.637, 12.888], [0.243, 5.122, 1.953], [7.171, 6.04, 4.129], [3.202, 6.589, 14.348], [6.995, 8.641, 10.657], [3.549, 12.559, 7.498], [14.246, 12.402, 3.194], [14.277, 1.224, 1.053], [1.354, 5.09, 5.952], [5.989, 3.412, 8.676], [1.377, 12.248, 14.273], [10.585, 13.461, 3.408], [9.678, 5.631, 10.158], [5.681, 8.987, 6.436], [12.448, 12.821, 12.658], [11.509, 6.637, 1.887], [3.561, 4.831, 2.977], [4.759, 2.914, 14.15], [5.167, 12.175, 13.301], [11.21, 10.323, 1.295], [11.157, 1.339, 10.215], [3.58, 11.63, 3.576]]}}, "structure_relaxed_by_dft": {"cubic_cell_side_angstrom": 14.502, "positions_angstrom": {"Ge": [[6.342, 8.423, 4.333], [7.753, 9.254, 13.343], [5.965, 3.915, 12.214], [2.434, 6.841, 11.807], [2.537, 4.223, 0.529], [13.457, 14.454, 3.083], [8.151, 7.286, 9.2], [4.375, 4.13, 10.274], [13.534, 5.195, 6.809], [1.586, 12.75, 4.847], [9.339, 11.654, 0.831], [11.834, 1.809, 4.049], [13.511, 8.88, 8.349], [1.698, 12.829, 12.14], [9.022, 5.932, 12.6], [4.824, 6.523, 1.696], [9.948, 8.24, 1.537], [7.06, 11.067, 1.942], [4.06, 12.936, 11.385], [8.109, 2.647, 12.109], [4.923, 13.617, 4.038], [13.794, 6.705, 0.845]], "Sb": [[4.445, 0.955, 10.546], [5.298, 14.135, 6.663], [12.782, 10.74, 4.678], [9.991, 5.687, 4.573], [2.035, 0.9, 8.923], [2.413, 7.072, 7.249], [9.367, 3.032, 3.57], [1.602, 3.749, 9.235], [2.973, 1.37, 12.985], [5.331, 3.03, 3.711], [7.892, 2.168, 5.875], [13.888, 8.037, 4.047], [13.347, 10.208, 12.51], [1.137, 10.596, 10.81], [7.288, 3.159, 1.535], [11.528, 1.473, 6.799], [3.743, 0.954, 2.508], [3.623, 10.78, 0.053], [8.028, 14.482, 9.066], [9.313, 4.496, 7.085], [13.854, 12.978, 9.053], [14.113, 14.464, 11.641], [3.495, 1.85, 6.614], [4.382, 11.011, 9.523], [1.68, 1.081, 4.507], [7.446, 6.352, 1.446], [0.329, 10.852, 6.815], [11.237, 11.875, 8.811], [1.628, 3.788, 12.135], [6.723, 5.735, 7.51], [11.653, 9.461, 10.281], [7.279, 11.227, 9.766], [10.064, 14.264, 0.767], [7.765, 10.533, 6.963], [7.258, 0.185, 1.119], [9.298, 14.226, 6.467], [13.287, 3.853, 12.591], [9.248, 2.497, 9.716], [10.078, 13.542, 10.911], [12.876, 3.068, 0.954]], "Se": [[9.968, 7.964, 13.386], [7.684, 0.481, 12.866], [13.643, 14.42, 6.867], [3.02, 9.425, 12.279], [1.585, 8.92, 5.44], [4.24, 6.562, 10.143], [6.653, 6.127, 12.947], [0.734, 7.371, 9.2], [9.066, 11.249, 12.966], [9.388, 8.596, 7.576], [9.726, 3.863, 13.516], [8.209, 9.718, 3.719], [4.39, 8.511, 2.98], [7.206, 13.072, 3.496], [12.451, 4.436, 4.83], [0.442, 8.609, 1.66], [13.416, 3.83, 8.731], [12.378, 7.297, 6.835], [13.492, 6.451, 12.984], [0.238, 4.724, 1.876], [7.057, 6.13, 4.108], [3.161, 6.583, 14.406], [7.012, 8.784, 10.783], [3.519, 12.444, 7.524], [14.434, 11.978, 3.05], [14.094, 0.82, 0.796], [1.224, 5.224, 5.848], [6.304, 3.547, 8.814], [1.552, 12.268, 14.466], [10.96, 13.875, 3.205], [9.791, 5.909, 10.343], [5.637, 9.078, 6.531], [12.63, 12.72, 12.894], [11.718, 6.54, 1.968], [3.524, 4.803, 2.896], [4.882, 2.878, 14.121], [5.325, 12.332, 13.335], [11.283, 10.311, 1.408], [11.434, 1.263, 10.606], [3.509, 11.754, 3.687]]}}, "run_times": ["melt and quench on a learned NEP in LAMMPS, and an anneal on PET-MAD-S 1.6, 6 runs (98 to 102 atoms): 1,105 to 1,351 s each on 4 vCPUs (AMD EPYC).", "r²SCAN+rVV10 relaxation in VASP, 6 runs (98 to 102 atoms): 375 to 1,826 s each on 16 vCPUs (AMD EPYC, Intel Xeon).", "r²SCAN response to a field in VASP, 3 runs (98 to 102 atoms): 2,916 to 3,822 s each on 16 vCPUs (AMD EPYC).", "r²SCAN+rVV10 force constants in VASP, 2 runs (98 atoms): 388 to 588 s each on 16 vCPUs (AMD EPYC, Intel Xeon).", "r²SCAN+rVV10 elastic constants in VASP, 6 runs (98 to 102 atoms): 631 to 1,219 s each on 16 vCPUs (AMD EPYC, Intel Xeon).", "HSE06 levels in VASP, 4 runs (98 to 102 atoms): 154 to 420 s each on 16 vCPUs (AMD EPYC, Intel Xeon).", "r²SCAN optical spectrum in VASP, 4 runs (98 to 102 atoms): 313 to 757 s each on 16 vCPUs (AMD EPYC, Intel Xeon).", "r²SCAN response to a field in VASP, with no result: 4,771 s on 16 vCPUs (AMD EPYC)."]}